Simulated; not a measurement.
{"formula": "Cu2Mg(PO4)2", "space_group": "P1", "property": "refractive index and optical absorption", "method": {"name": "r²SCAN by independent particles, moved to HSE06's gap, without excitons, local fields, phonons or spin–orbit coupling", "program": "dft", "known_error": "We have no test on magnets, and in our tests on 54 other crystals with direct gaps over 1.2 eV, it missed the refractive index measured below the gap by 3% on average."}, "notes": ["The onsets share the error of HSE06's gap. In our tests on nine magnetic oxides of copper, HSE06's gap was always wider than the measured one, by 1.4 eV on average.", "The remaining notes are on the crystal's structure and ground state.", "r²SCAN can choose the wrong magnetic order, or give one to a crystal that really has none."], "caution": "Some of these results are doubtful; see the notes after them.", "structure": {"cell": {"a": 4.838, "b": 5.284, "c": 6.295, "alpha": 71.94, "beta": 87.13, "gamma": 68.82}, "sites": [["Cu", "1a", 0, 0, 0], ["Cu", "1a", 0.2766, 0.2213, 0.3136], ["Mg", "1a", 0.5619, 0.4709, 0.6246], ["P", "1a", 0.6386, 0.5678, 0.0946], ["P", "1a", 0.9191, 0.8675, 0.5409], ["O", "1a", 0.0443, -0.0048, 0.3145], ["O", "1a", 0.1273, 0.5664, 0.6561], ["O", "1a", 0.429, 0.8691, 0.9736], ["O", "1a", 0.5128, 0.4417, 0.3176], ["O", "1a", 0.6097, 0.8648, 0.4896], ["O", "1a", 0.6656, 0.3703, 0.9507], ["O", "1a", 0.8892, 0.0694, 0.6819], ["O", "1a", 0.9461, 0.5703, 0.1473]], "relaxed_in": "r²SCAN", "starting_structure": "a calculated one from the Materials Project"}, "values": {"refractive_index_at_long_wavelengths": 1.74, "electronic_permittivity": 3.04, "refractive_index_at_589_nm": 1.78, "refractive_index_at_589_nm_by_polarisation": {"at 35° from c": 1.72, "at 19° from b": 1.75, "at 46° from a": 1.86}, "birefringence_at_long_wavelengths": 0.122, "birefringence_at_589_nm": 0.144, "abbe_number": 28, "onset_of_direct_absorption_at_1_per_μm_eV": 3.98, "onset_above_band_gap_eV": 0.03, "onset_of_direct_absorption_at_10_per_μm_eV": 4.28, "direct_absorption_at_589_nm_per_μm": 0, "efficiency_of_an_ideal_solar_cell_0.5_μm_thick_by_direct_absorption_percent": 0.0}, "ground_state": {"method": "r²SCAN", "program": "dft", "energy_above_hull_meV_per_atom": 4, "magnetic_order": "antiferromagnetic"}, "notes_on_the_results": {"notes": ["Every transition is moved up by 2.59 eV, which makes the least direct gap 3.98 eV, as in HSE06. The band gap in HSE06 is 3.95 eV, and without phonons nothing is absorbed between the two.", "The transition across r²SCAN's least direct gap is weak: its Kane energy 2|p|²/m is 0.04 eV, as a mean over polarisations. No transition at that point up to 3.0 eV higher has a mean Kane energy of 1 eV.", "Some polarisation reaches 1 per μm at 3.98 eV, and at 4.14 eV all of them do, a spread of 0.16 eV. The first polarisation lies at 37° from a and the last at 39° from b, 81° apart.", "Up to 11 eV, the mean ε₂, smoothed, has peaks of 1.9 at 4.4 eV, 1.3 at 4.9 eV and 1.3 at 5.6 eV.", "The shift exceeds the gap that it corrects, so the strength of the absorption near the edge is uncertain. Where that absorption is strong, the index is uncertain too, even at long wavelengths. In a magnet one shift for all transitions is crude, and those within an ion's own shell, which colour many such crystals, are missing. Local fields, which are strong in a molecule or a molecular ion, would lower the index most along its bonds, and can halve the birefringence.", "The remaining notes are on the crystal's structure and ground state.", "Learned potentials relaxed some other structures of this formula and put them higher, and DFT didn't calculate them, so one may still be lower.", "Without a U, the gap in r²SCAN of a compound with moments on an open d shell can be several times too narrow."]}, "run_times": {"this_property": ["HSE06 single point with band energies (26 atoms, 30 k-points, bands at 9 k-points, spin-polarised): 2.4 min on 16 vCPUs (AMD EPYC).", "r²SCAN single point with independent-particle optics, 2 runs (26 atoms, 168 k-points, spin-polarised): 2.5 min (1 k-point for the optics, 33 empty bands) and 16 min (67 empty bands) on 16 vCPUs (AMD EPYC).", "Together these used 5.7 vCPU-hours."]}}